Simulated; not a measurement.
{"formula": "Mg8Ir2Au", "space_group": "C2/m", "property": "orbital make-up of the electronic states", "method": {"name": "r²SCAN, with Löwdin's projections of the states", "program": "our DFT code", "known_error": "In our tests on 61 crystals, our DFT code and VASP agreed within 0.05 eV on a centre and 1 point on a share nine times in ten, but another choice of orbitals often changes a share by 10 to 60% of itself, and typically moves a centre by 0.1 eV, or by 0.3 for an early metal's d and 0.7 for a metal's p."}, "notes": ["Our DFT code projects the states on free atoms' orbitals, made orthogonal by Löwdin's method, and our own script averages over energy, so counts and shares are approximate.", "A shell's centre is the mean energy of the middle 80% of its filled states, over all its element's atoms, and its marks are the means around their 10% and 90% points. Its count includes its share of the bonds, so a formally empty shell has one too.", "Energies are from the Fermi level, and states are counted down to −12 eV. A shell may have gaps between its marks, so its centre is a mean and needn't be a level. Weight in a distant band can pull a mark far out, and the centre too.", "Densities of states are of both spins, and are converged to about 5%, except beside narrow peaks and in dips. Those at the Fermi level are averaged over about 0.1 eV, so beside a steep edge they take in its tail.", "These states are calculated without spin–orbit coupling, which would split Au 5d and Ir 5d."], "caution": "Some of these results are doubtful; see the notes after them.", "structure": {"cell": {"a": 14.649, "b": 4.468, "c": 6.611, "beta": 113.23}, "sites": [["Mg", "4i", 0.1253, 0, 0.4397], ["Mg", "4i", 0.17, 0, 0.913], ["Mg", "4i", 0.3271, 0, 0.769], ["Mg", "4i", 0.4755, 0, 0.2651], ["Ir", "4i", 0.3065, 0, 0.3372], ["Au", "2a", 0, 0, 0]], "relaxed_in": "r²SCAN", "starting_structure": "a calculated one from the Alexandria database"}, "values": {"filled_shells": {"Ir 5d": {"electrons_per_atom": 8.8, "centre_eV": -2.23, "lower_mark_eV": -3.3, "upper_mark_eV": -1.2}, "Au 5d": {"electrons_per_atom": 9.8, "centre_eV": -5.14, "lower_mark_eV": -5.5, "upper_mark_eV": -4.4}}, "states_at_the_fermi_level_per_eV_per_atom": 0.34, "mean_states_per_eV_per_atom_in_ranges_from_the_fermi_level": {"−1.5 to 0 eV": 0.4, "−0.3 to 0 eV": 0.4, "0 to 0.3 eV": 0.31, "0 to 1.5 eV": 0.31}, "shares_at_the_fermi_level_percent": {"Ir 5d": 20, "Au 5d": 1, "the rest": 79}, "states_at_the_fermi_level_per_eV_per_atom_of_its_element": {"Ir 5d": 0.37, "Au 5d": 0.041}}, "ground_state": {"method": "r²SCAN", "program": "our DFT code", "energy_above_hull_meV_per_atom": 34, "magnetic_order": "none"}, "notes_on_the_results": {"notes": ["Within 1.5 eV of the Fermi level the density of states, per eV and atom and averaged over about 0.1 eV, is highest (0.75) at the lower end of that range. Within 1.5 eV of the Fermi level it is lowest (0.26) at +1.45 eV.", "The rest of the states lies in shells that aren't named, such as most elements' outer s, or in no orbital, as between the atoms. At the Fermi level it is so large that the named shells are a poor description. Most metals' empty p shells aren't projected on, so their neighbours' counts and shares take in part of that weight."]}, "run_times": {"this_property": ["Our DFT code, r²SCAN single point with density of states (11 atoms, 486 k-points, 2,816-point k-mesh for the density of states): 64 s on 16 vCPUs (AMD EPYC)."]}}